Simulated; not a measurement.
{"formula": "Ca2YWO6", "space_group": "C2/m", "property": "electric field gradients and quadrupole couplings", "method": {"name": "r²SCAN+U (U = 3 eV on W)", "program": "dft", "known_error": "In our tests on 74 crystals, none a known magnet or with a U, 83 quadrupole couplings lay typically 10% from the measured ones, but small ones can be far off, and in four salts with nearly degenerate d orbitals Fe's Mössbauer splittings were mostly 1.6 to 3 times too large."}, "notes": ["The gradients are for atoms at rest. Vzz is the tensor's principal value of largest size. A coupling is the size of eQVzz/h, for the isotope's tabulated quadrupole moment Q (Stone, IAEA, INDC(NDS)-0833, 2021). A site's number counts its element's sites in the structure's order.", "Spin–orbit coupling is left out, which can move the gradients at and beside W. In our tests it moved some heavy elements' by next to nothing, and Bi's in Bi₂Se₃ by over half.", "We haven't compared a gradient at W with measurement, so the known error doesn't cover it.", "The gradients are those of the magnetic state, whose order, uneven filling of the orbitals or slight distortion can give a site a gradient or an asymmetry that the structure's symmetry forbids. Where it makes a site's atoms differ, the largest is given. An NQR line leaves out the hyperfine field of that order, which would split it.", "The remaining notes are on the crystal's structure and ground state.", "The gap in r²SCAN+U may be too narrow, but a U on Mo or W can also open a gap in a crystal that is really a metal.", "The magnetic orders were compared without spin–orbit coupling, which is strong on W, and can change which is lowest.", "r²SCAN+U can choose the wrong magnetic order, or give one to a crystal that really has none.", "A U can give moments to a compound with one d electron that really has none, as it does the metal SrVO₃, and VO₂, whose ions really pair."], "caution": "The crystal's structure or ground state is in some doubt; see the notes after the results.", "values": {"sites": {"Ca": {"Vzz_1e21_V_per_m2": -1.86, "asymmetry": 0.59, "isotope": "43Ca", "quadrupole_coupling_size_MHz": 1.83, "highest_NQR_line_MHz": 0.378}, "Y": {"Vzz_1e21_V_per_m2": 7.14, "asymmetry": 0.67}, "W": {"Vzz_1e21_V_per_m2": 12.5, "asymmetry": 0.31}, "O1": {"Vzz_1e21_V_per_m2": -1.02, "asymmetry": 0.28, "Vzz_axis": "at 84° to its shortest bond (to W)", "isotope": "17O", "quadrupole_coupling_size_MHz": 0.633, "highest_NQR_line_MHz": 0.187}, "O2": {"Vzz_1e21_V_per_m2": 2.33, "asymmetry": 0.36, "Vzz_axis": "towards a neighbouring W", "isotope": "17O", "quadrupole_coupling_size_MHz": 1.44, "highest_NQR_line_MHz": 0.422}}}, "structure": {"cell": {"a": 9.744, "b": 5.799, "c": 5.704, "beta": 124.89}, "sites": [["Ca", "4i", 0.2479, 0, 0.7145], ["Y", "2a", 0, 0, 0], ["W", "2d", 0, 0.5, 0.5], ["O", "4i", 0.2755, 0, 0.1556], ["O", "8j", 0.0689, 0.2596, 0.3327]], "relaxed_in": "r²SCAN+U (U = 3 eV on W)", "starting_structure": "a calculated one from the Alexandria database"}, "ground_state": {"method": "r²SCAN+U", "program": "dft", "energy_above_hull_meV_per_atom": 83, "magnetic_order": "antiferromagnetic"}, "notes_on_the_results": {"notes": ["By Löwdin's projections, O1's p orbital along the axis of Vzz holds 1.68 electrons, and the two across it 1.66 each on average; O2's p orbital along the axis of Vzz holds 1.63 electrons, and the two across it 1.70 each on average. These counts move charge from anions to cations, so they compare only between sites with like neighbours, and to about 0.03 electron. In our tests an imbalance of under 0.2 electron followed the gradient poorly.", "The remaining notes are on the crystal's structure and ground state.", "The lowest calculated mixture of competing phases rests on the fitted energy of W, with which that metal's compounds are usually off by 0.1 eV for each of its atoms, and seldom by over 0.3. Alloys and other metal-rich compounds of W are left out in r²SCAN+U, and one of them might lower the mixture.", "The electrons with a U may settle in several states, and this is the lowest that a search found in this cell."]}, "run_times": {"this_property": ["r²SCAN+U single point with electric field gradients (20 atoms, 192 k-points, spin-polarised): 93 s on 16 vCPUs (Intel Xeon).", "r²SCAN+U single point (20 atoms, 192 k-points, spin-polarised): 50 s on 16 vCPUs (AMD EPYC).", "Together these used 38 vCPU-minutes."]}}